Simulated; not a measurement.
{"formula": "ZrCoIrSn", "space_group": "F-43m", "property": "magnetic ground state among collinear orders", "method": {"name": "r²SCAN", "program": "dft", "known_error": "On metals of V to Ni other than oxides and halides in our tests, it told rightly whether a magnet has a net moment or is an antiferromagnet in 82 of 96, made strong magnets' net moments 14% too large on average, and gave moments to 13 of 22 that have no magnetic order. Its competing phases and elements may have used any of our builds. Put on one zero, their energies agreed within 0.13 meV per atom in nine of ten, but about one magnetic run in fifty ended in another state."}, "notes": ["The moments are spins alone, and a site's is that within a sphere whose radius is about 0.4 of its atom's shortest bond.", "The values with spin–orbit coupling rest on a further run, with no atom moved and the spins started along c. All the others leave it out.", "The polarisation is averaged over about 0.1 eV.", "r²SCAN puts the magnetic metals Cr, Fe and Co too low in energy beside many of their compounds, so one that has been made can seem unstable, most of all where that element is among its competing phases.", "r²SCAN can give a metal moments that are too large, or that the real one lacks, and can choose the wrong order."], "caution": "Some of these results are doubtful; see the notes after them.", "structure": {"cell": {"a": 6.435}, "sites": [["Zr", "4a", 0, 0, 0], ["Co", "4c", 0.25, 0.25, 0.25], ["Ir", "4d", 0.75, 0.75, 0.75], ["Sn", "4b", 0.5, 0.5, 0.5]], "relaxed_in": "r²SCAN", "starting_structure": "a calculated one from the Open Quantum Materials Database"}, "values": {"magnetic_order": "ferromagnetic", "kind_of_order_is_decided_in_this_method": true, "net_moment_μB_per_formula_unit": 2.0, "magnetisation_T": 0.35, "site_moments_μB": {"Co": 1.74, "Ir": 0.27}, "spin_polarisation_at_fermi_level_percent": 100, "whole_band_gap_of_the_insulating_spin_eV": 1.04, "with_spin_orbit": {"sizes_of_spin_moments_μB": {"Co": 1.74, "Ir": 0.26}, "net_spin_moment_μB_per_formula_unit": 1.99}, "without_it_on_the_same_k_points": {"sizes_of_spin_moments_μB": {"Co": 1.74, "Ir": 0.27}, "net_spin_moment_μB_per_formula_unit": 2.0}, "list_of_orders": [{"order": "parallel spins", "energy_meV_per_magnetic_atom": 0}, {"order": "spins opposed in 1/4 of the Co–Co pairs at 4.55 Å and half at 6.44 Å", "energy_meV_per_magnetic_atom": 10.7}, {"order": "spins opposed in half of the Co–Co pairs at 4.55 Å and all at 6.44 Å", "energy_meV_per_magnetic_atom": 22}, {"order": "spins opposed in 2/3 of the Co–Co pairs at 4.55 Å and 1/3 at 6.44 Å", "energy_meV_per_magnetic_atom": 26}]}, "ground_state": {"method": "r²SCAN", "program": "dft", "energy_above_hull_meV_per_atom": 35}, "notes_on_the_results": {"notes": ["By their coarse meshes of k-points, the list's energies can be several meV off.", "This is the lowest state found from six collinear starts. The list's distances and energies, per Co, are from rougher runs with fewer k-points, on the structure relaxed from parallel spins. With the full k-points, and relaxed only where that promised a gain, the best other state of short period (spins opposed in half of the pairs at 4.55 Å and all at 6.44 Å) lies 23 meV per Co higher. An order that turns over less often, as with two layers up and two down, or unevenly, as with one spin in four, lies closer to parallel spins, at +12.4 meV per Co with the full k-points, but isn't counted as the best other state. The list leaves out further states, from +31 up.", "It is a half-metal, with its gap in the minority spin."]}}